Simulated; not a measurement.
{"formula": "La5YIn3", "space_group": "P6_3/mcm", "property": "electric field gradients and quadrupole couplings", "method": {"name": "r²SCAN", "program": "dft", "known_error": "In our tests on 74 crystals, none a known magnet or with a U, 83 quadrupole couplings lay typically 10% from the measured ones, but small ones can be far off, and in four salts with nearly degenerate d orbitals Fe's Mössbauer splittings were mostly 1.6 to 3 times too large."}, "notes": ["The gradients are for atoms at rest. Vzz is the tensor's principal value of largest size. A coupling is the size of eQVzz/h, for the isotope's tabulated quadrupole moment Q (Stone, IAEA, INDC(NDS)-0833, 2021). A site's number counts its element's sites in the structure's order.", "Spin–orbit coupling is left out, which can move the gradients at and beside In. In our tests it moved some heavy elements' by next to nothing, and Bi's in Bi₂Se₃ by over half.", "The gradients are those of the magnetic state, whose order, uneven filling of the orbitals or slight distortion can give a site a gradient or an asymmetry that the structure's symmetry forbids. Where it makes a site's atoms differ, the largest is given. An NQR line leaves out the hyperfine field of that order, which would split it.", "The remaining notes are on the crystal's structure and ground state.", "r²SCAN can give a metal moments that are too large, or that the real one lacks, and can choose the wrong order."], "caution": "Some of these results are doubtful; see the notes after them.", "values": {"sites": {"La1": {"Vzz_1e21_V_per_m2": 3.31, "asymmetry": 0.0, "isotope": "139La", "quadrupole_coupling_size_MHz": 16.5, "highest_NQR_line_MHz": 3.53}, "La2": {"Vzz_1e21_V_per_m2": -4.92, "asymmetry": 0.72, "isotope": "139La", "quadrupole_coupling_size_MHz": 24.5, "highest_NQR_line_MHz": 4.97}, "Y": {"Vzz_1e21_V_per_m2": -3.12, "asymmetry": 0.0}, "In": {"Vzz_1e21_V_per_m2": 1.18, "asymmetry": 0.12, "Vzz_axis": "along c (towards a neighbouring La)", "isotope": "115In", "quadrupole_coupling_size_MHz": 22.0, "highest_NQR_line_MHz": 3.66}}}, "structure": {"cell": {"a": 9.725, "c": 7.094}, "sites": [["La", "4d", "1/3", "2/3", 0], ["La", "6g", 0.3414, 0, 0.25], ["Y", "2b", 0, 0, 0], ["In", "6g", 0.6808, 0, 0.25]], "relaxed_in": "r²SCAN", "starting_structure": "a calculated one from the Alexandria database"}, "ground_state": {"method": "r²SCAN", "program": "dft", "energy_above_hull_meV_per_atom": 18, "magnetic_order": "ferromagnetic"}, "notes_on_the_results": {"notes": ["By Löwdin's projections, In's p orbital along the axis of Vzz holds 0.83 electrons, and the two across it 0.82 each on average. These counts move charge from anions to cations, so they compare only between sites with like neighbours, and to about 0.03 electron. In our tests an imbalance of under 0.2 electron followed the gradient poorly.", "At La1, La2 and Y, a coarser mesh of k-points may change the gradient by up to a quarter, or by 0.04 × 10²¹ V/m² where it is small."]}, "run_times": {"this_property": ["r²SCAN single point with electric field gradients, 2 runs (18 atoms, spin-polarised): 64 s (175 k-points) and 2.2 min (441 k-points) on 16 vCPUs (AMD EPYC).", "r²SCAN single point (18 atoms, 175 k-points, spin-polarised): 80 s on 16 vCPUs (AMD EPYC).", "Together these used 73 vCPU-minutes."]}}